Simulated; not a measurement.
{"formula": "CaCoO(AsO4)", "space_group": "P2_12_12_1", "property": "altermagnetism and spin splitting", "method": {"name": "r²SCAN+U (U = 2.3 eV on Co)", "program": "dft", "known_error": "Its classing of a given order agreed with a second analysis for all 137 antiferromagnets in our tests, and r²SCAN overstated the largest splitting by 40% in the one metal that we set against photoemission (Yang et al., arXiv:2405.12575)."}, "notes": ["These values belong to the calculated collinear order, which may well not be the real one, and another order would have others.", "The remaining notes are on the crystal's structure and ground state.", "In our tests on oxides, the gap in r²SCAN with a U missed measured ones by 0.5 eV on average, and was about as often too wide as too narrow.", "r²SCAN+U can choose the wrong magnetic order, or give one to a crystal that really has none."], "values": {"is_altermagnet": true, "largest_spin_moment_within_a_sphere_μB": 2.82, "wave_type": "d", "mean_splitting_in_the_top_1_eV_of_filled_states_eV": 0.011, "mean_splitting_in_the_bottom_1_eV_of_empty_states_eV": 0.002, "largest_splitting_in_those_filled_states_eV": 0.101, "is_clearly_below_other_sorts_of_order": null, "best_other_order_less_best_altermagnet_meV_per_magnetic_atom": 4.8}, "structure": {"cell": {"a": 5.807, "b": 7.59, "c": 8.901}, "sites": [["Ca", "4a", 0.0246, 0.1479, 0.1643], ["Co", "4a", 0.2453, 0.2609, 0.5053], ["As", "4a", 0.0181, 0.6093, 0.6905], ["O", "4a", 0.0065, 0.137, 0.427], ["O", "4a", 0.0105, 0.9324, 0.9267], ["O", "4a", 0.0897, 0.7751, 0.5748], ["O", "4a", 0.2376, 0.1357, 0.7202], ["O", "4a", 0.2526, 0.4126, 0.307]], "relaxed_in": "r²SCAN+U (U = 2.3 eV on Co)", "starting_structure": "a calculated one from the Alexandria database"}, "ground_state": {"method": "r²SCAN+U", "program": "dft", "energy_above_hull_meV_per_atom": 47, "magnetic_order": "antiferromagnetic", "kind_of_order_is_decided_in_this_method": false}, "notes_on_the_results": {"notes": ["In the calculated order, spins are opposed in all of the Co–Co pairs at 2.91 Å. The real crystal's pattern can be another.", "It is an altermagnet, of d-wave type. No translation or inversion takes one spin's atoms to the other's, but a twofold screw rotation does. So the two spins' bands are split, with a sign that changes across two surfaces through Γ. Of the orders that were searched, the best that isn't an altermagnet lies 4.9 meV per Co higher. That compares the best order of each sort on the structure and k-points of the search's rougher runs, and so leaves out what each gains by relaxing. An order that alternates from cell to cell is no altermagnet. For each of the 7 distinct ways to double the cell, the one that is most like this order was also run, with no atom moved from this order's own relaxed structure. The lowest of those, which alternates across the (010) planes, lies 4.8 meV per Co higher. The energy that is given for the best other order counts the lowest of the doubled cells too.", "The splittings leave out spin–orbit coupling, and are between each band and the same band of the other spin at its k-point. A mean splitting is over a mesh of 251 k-points that is skewed to keep off the planes where symmetry allows no splitting. The largest splitting found in the top 1 eV of the filled states is 0.10 eV, between −0.87 and −0.77 eV from the valence top, at a point near k = (0.33, 0.25, 0). Bands are paired in order of energy, which understates a splitting where they cross. Here k is in the reciprocal axes of the conventional cell.", "The remaining notes are on the crystal's structure and ground state.", "In r²SCAN+U, a start with all its Co switched from high to low spin relaxes to about 374 meV per switched Co above the ground state.", "In r²SCAN+U, a second search of the magnetic orders, which began from 1.8 μB on at least one Co, ends 6.6 meV per atom above the ground state. The balance between spin states depends strongly on the U, so the real crystal may be in another.", "A state with lower spins lies too close for these few starts to rule it out, so the kind of order isn't decided.", "Its competing phases had fewer starts in their searches, so one with Co may have a lower state too, which would raise the energy above the hull."]}, "run_times": {"this_property": ["r²SCAN+U single point with band energies (32 atoms, 120 k-points, bands at 125 k-points, spin-polarised): 2.7 min on 16 vCPUs (Intel Xeon).", "r²SCAN+U single point, 8 runs (spin-polarised): from 78 s (32 atoms, 64 k-points) to 5.9 min (64 atoms, 32 k-points) on 16 vCPUs (Intel Xeon), summing to 20 min.", "Together these used 5.9 vCPU-hours."]}}